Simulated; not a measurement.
{"material": "Fm-3m YSe(100) on Pm-3m VRh₃(100)", "family": "joints between two conductors", "design": {"substrate": "VRh3", "film": "YSe", "fit": 1}, "method": "One abrupt interface between two stoichiometric slabs in vacuum, at 0 K, with the film strained to the substrate. Indices are on the axes of each space group's standard setting. Each crystal was relaxed beforehand in r²SCAN+rVV10 in VASP. The learned potential PET-MAD ranked its faces and endings, and with D3 chose the arrangement, and but for magnetic metals and some other magnets set the film's thinning and inner displacements and each slab's far face, which DFT holds as they are. r²SCAN+rVV10 in our DFT code (PAW, 480 eV, dipole correction) relaxed up to 6 Å on each side of the interface, and the same atoms of each slab alone, for up to three pairs of endings. The values are those of the pair with the highest work of separation less the cost of its two cuts, which is the potential's less what the bare slabs gain in DFT.", "check_against_measurements": {"summary": "The works were compared with published values for 30 pairs. The 6 pairs of solid elements, whose values rest on estimated surface energies, were 0.27 J/m² off (root mean square), but the 24 of a metal on a carbide, nitride or boride, mostly measured as liquid drops and then raised by 28% (the median by which the solid metals' calculated surface energies exceed their liquids' measured surface tensions), were 1.3 J/m² too high on average, and their differences hardly beat predicting none (1.15 against 1.26 J/m²). The work functions of 41 faces, nearly all of elements, were 0.31 eV off, and 0.11 eV too low on average. Works between other compounds, and the distance, are unchecked. About a fifth of the library was added after this comparison: most of its magnets, ordered alloys and semimetals, every crystal of over 24 atoms, and those with Pr, Nd or a noble gas.", "properties": {"work of separation": {"bar": "missed, with an error in a change of 1.18 J/m², against a bar of 0.45 and 1.44 for predicting no change", "least_change_taken_as_resolved": "1.45 J/m²"}, "contact potential": {"bar": "missed, with an error in a change of 0.41 eV, against a bar of 0.30 and 0.82 for predicting no change", "least_change_taken_as_resolved": "0.45 eV"}}}, "warnings": ["Nothing tests how far the two crystals would react in time, or whether this interface could be grown. Other faces, endings or oxygen contents can give very different values."], "substrate": {"formula": "VRh3", "space_group": "Pm-3m", "lattice_lengths_A": [3.769, 3.769, 3.769], "face": "(100)", "cells_in_the_ending": 1, "outer_planes_before_relaxing": "Rh₂, VRh at 1.9 Å", "on_the_relaxed_bare_face": "each element's outermost atom lies at a depth of 0.0 Å for Rh and 1.7 Å for V", "bare_work_function_eV": 4.69}, "film": {"formula": "YSe", "space_group": "Fm-3m", "lattice_lengths_A": [5.742, 5.742, 5.742], "face": "(100)", "cells_in_the_ending": 1, "outer_planes_before_relaxing": "YSe, YSe at 2.9 Å", "on_the_relaxed_bare_face": "each element's outermost atom lies at a depth of 0.0 Å for Se and 0.4 Å for Y", "note": "The lattice lengths are the unstrained crystal's, and the bare levels the strained film's.", "bare_work_function_eV": 2.55}, "fit": "4 cells of YSe(100) on 5 of VRh₃(100), with [01-1] along [012], in 71.0 Å² and 120 atoms; the film is strained by +3.8% and +3.8% in the plane and −0.9% along its normal", "values": {"work_of_separation_J_per_m2": 2.83, "shortest_distance_across_A": 2.51, "contact_potential_eV": -2.14}, "standard_errors": {}, "definitions": {"work_of_separation_J_per_m2": "The energy to part the interface into two relaxed slabs, with the film still strained.", "shortest_distance_across_A": "The shortest distance between an atom of the substrate and one of the film.", "contact_potential_eV": "The film's work function less the substrate's, on the bare faces that join."}, "search": ["the learned potential PET-MAD, with D3's dispersion, relaxed 32 placings of 2 pairs of endings, and has a work of separation of 2.82 J/m² for this one", "VRh₃ ends, before relaxing and in one cell of its face, in Rh₂, VRh at 1.9 Å", "YSe ends, before relaxing and in one cell of its face, in YSe, YSe at 2.9 Å"], "other_endings": ["in the same DFT with VRh₃ ending in VRh, Rh₂ at 1.9 Å, which ranks 0.19 J/m² behind: contact potential −2.47 eV and work of separation 2.64 J/m², with a bare work function of 5.02 eV for VRh₃ and Y–Rh nearest across (its joined cell's furthest atom, of V, moved 0.47 Å)"], "bonding": "shortest distance across 2.51 Å (Y–Rh, the film's atom first); contacts within 1.17 times their covalent radii and 0.7 Å of both atoms' shortest: Y–Rh 14.1 per nm² at 2.51–2.94 Å, Se–Rh 11.3 per nm² at 2.68–2.76 Å", "structure": {"cell_A": [[3.769, 7.539, 0.0], [-7.539, 3.769, 0.0], [0.0, 0.0, 40.32]], "symbols": "V Rh Rh Rh V Rh Rh Rh V Rh Rh Rh V Rh Rh Rh V Rh Rh Rh V Rh Rh Rh V Rh Rh Rh V Rh Rh Rh V Rh Rh Rh V Rh Rh Rh V Rh Rh Rh V Rh Rh Rh V Rh Rh Rh V Rh Rh Rh V Rh Rh Rh V Rh Rh Rh V Rh Rh Rh V Rh Rh Rh V Rh Rh Rh V Rh Rh Rh Y Se Y Se Y Se Y Se Y Se Y Se Y Se Y Se Y Se Y Se Y Se Y Se Y Se Y Se Y Se Y Se Y Se Y Se Y Se Y Se", "substrate_atoms": 80, "positions_from_the_learned_potential_A": [[-3.76, 3.77, 6.86], [-1.89, 5.65, 6.65], [-3.77, 5.65, 8.54], [-1.89, 3.77, 8.54], [-3.77, 3.77, 10.52], [-1.89, 5.65, 10.44], [-3.77, 5.65, 12.32], [-1.88, 3.77, 12.32], [-3.77, 3.77, 14.21], [-1.88, 5.65, 14.21], [-3.77, 5.66, 16.07], [-1.89, 3.77, 16.07], [-3.73, 3.84, 17.97], [-1.89, 5.66, 18.0], [-3.8, 5.66, 19.83], [-1.89, 3.74, 19.81], [-3.76, 7.54, 6.86], [-1.89, 9.42, 6.65], [-3.77, 9.42, 8.54], [-1.89, 7.54, 8.54], [-3.77, 7.54, 10.52], [-1.89, 9.42, 10.44], [-3.77, 9.42, 12.32], [-1.88, 7.54, 12.32], [-3.77, 7.54, 14.21], [-1.88, 9.42, 14.21], [-3.78, 9.42, 16.02], [-1.88, 7.54, 16.07], [-3.69, 7.5, 17.97], [-2.0, 9.46, 17.92], [-3.82, 9.39, 19.85], [-1.87, 7.57, 19.81], [-7.53, 3.77, 6.86], [-5.66, 5.65, 6.65], [-0.0, 1.88, 8.54], [-5.66, 3.77, 8.54], [-7.54, 3.77, 10.52], [-5.66, 5.65, 10.44], [0.0, 1.88, 12.32], [-5.65, 3.77, 12.32], [0.0, 0.0, 14.21], [-5.65, 5.65, 14.21], [0.01, 1.89, 16.02], [-5.66, 3.76, 16.02], [-7.53, 3.77, 18.15], [-5.69, 5.55, 17.93], [0.06, 1.93, 19.84], [-5.61, 3.72, 19.84], [0.01, 3.77, 6.86], [1.88, 5.65, 6.65], [-0.0, 5.65, 8.54], [1.88, 3.77, 8.54], [0.0, 3.77, 10.52], [1.88, 5.65, 10.44], [-0.0, 5.65, 12.32], [1.88, 3.77, 12.32], [0.0, 3.77, 14.21], [1.88, 5.65, 14.21], [0.0, 5.65, 16.07], [1.88, 3.77, 16.1], [-0.07, 3.8, 17.96], [1.93, 5.77, 17.93], [0.03, 5.65, 19.8], [1.89, 3.77, 19.48], [0.01, 7.54, 6.86], [-1.89, 1.88, 6.65], [-0.0, 9.42, 8.54], [1.88, 7.54, 8.54], [0.0, 7.54, 10.52], [-1.89, 1.88, 10.44], [0.0, 9.42, 12.32], [1.88, 7.54, 12.32], [0.0, 7.54, 14.21], [-1.88, 1.88, 14.21], [-3.77, 1.89, 16.1], [1.88, 7.55, 16.02], [-0.03, 7.47, 17.97], [-1.78, 1.84, 17.93], [-3.77, 1.89, 19.48], [1.85, 7.6, 19.86], [-1.83, 5.67, 33.32], [1.0, 6.61, 33.67], [1.0, 6.61, 30.73], [-1.82, 5.67, 30.62], [-1.82, 5.67, 27.84], [1.0, 6.61, 27.84], [1.0, 6.61, 25.0], [-1.83, 5.67, 24.96], [-1.86, 5.66, 21.98], [0.98, 6.58, 22.16], [-3.71, 1.9, 33.32], [-0.88, 2.84, 33.67], [-0.88, 2.84, 30.73], [-3.71, 1.9, 30.62], [-3.71, 1.9, 27.84], [-0.88, 2.84, 27.84], [-0.89, 2.84, 25.01], [-3.71, 1.9, 24.97], [-3.64, 1.9, 22.03], [-0.86, 2.86, 22.16], [-5.6, 7.55, 33.32], [-2.77, 8.5, 33.67], [-2.77, 8.5, 30.73], [-5.59, 7.56, 30.62], [-5.59, 7.56, 27.84], [-2.76, 8.5, 27.84], [-2.77, 8.48, 25.0], [-5.6, 7.55, 24.97], [-5.54, 7.54, 22.02], [-2.74, 8.51, 22.16], [-7.48, 3.78, 33.32], [-4.65, 4.73, 33.67], [-4.65, 4.73, 30.73], [-7.48, 3.79, 30.62], [-7.48, 3.79, 27.84], [-4.65, 4.73, 27.84], [-4.64, 4.73, 25.01], [-7.48, 3.78, 24.95], [-7.52, 3.78, 21.98], [-4.68, 4.7, 22.16]], "relaxed_positions_A": [[-3.76, 3.77, 6.86], [-1.89, 5.65, 6.65], [-3.77, 5.65, 8.54], [-1.89, 3.77, 8.54], [-3.77, 3.77, 10.52], [-1.89, 5.65, 10.44], [-3.77, 5.65, 12.32], [-1.88, 3.77, 12.32], [-3.77, 3.77, 14.21], [-1.88, 5.65, 14.21], [-3.77, 5.67, 16.07], [-1.9, 3.77, 16.07], [-3.74, 3.84, 18.01], [-1.88, 5.66, 17.98], [-3.78, 5.68, 19.81], [-1.91, 3.76, 19.8], [-3.76, 7.54, 6.86], [-1.89, 9.42, 6.65], [-3.77, 9.42, 8.54], [-1.89, 7.54, 8.54], [-3.77, 7.54, 10.52], [-1.89, 9.42, 10.44], [-3.77, 9.42, 12.32], [-1.88, 7.54, 12.32], [-3.77, 7.54, 14.21], [-1.88, 9.42, 14.21], [-3.77, 9.42, 16.03], [-1.87, 7.54, 16.07], [-3.7, 7.51, 18.01], [-1.98, 9.47, 17.95], [-3.8, 9.39, 19.85], [-1.86, 7.55, 19.8], [-7.53, 3.77, 6.86], [-5.66, 5.65, 6.65], [-0.0, 1.88, 8.54], [-5.66, 3.77, 8.54], [-7.54, 3.77, 10.52], [-5.66, 5.65, 10.44], [0.0, 1.88, 12.32], [-5.65, 3.77, 12.32], [0.0, 0.0, 14.21], [-5.65, 5.65, 14.21], [0.01, 1.89, 16.03], [-5.65, 3.76, 16.03], [-7.54, 3.77, 18.16], [-5.7, 5.56, 17.95], [0.03, 1.92, 19.84], [-5.62, 3.74, 19.84], [0.01, 3.77, 6.86], [1.88, 5.65, 6.65], [-0.0, 5.65, 8.54], [1.88, 3.77, 8.54], [0.0, 3.77, 10.52], [1.88, 5.65, 10.44], [0.0, 5.65, 12.32], [1.88, 3.77, 12.32], [0.0, 3.77, 14.21], [1.88, 5.65, 14.21], [0.0, 5.64, 16.07], [1.88, 3.77, 16.09], [-0.07, 3.8, 18.0], [1.94, 5.75, 17.95], [0.01, 5.63, 19.8], [1.88, 3.77, 19.54], [0.01, 7.54, 6.86], [-1.89, 1.88, 6.65], [-0.0, 9.42, 8.54], [1.88, 7.54, 8.54], [0.0, 7.54, 10.52], [-1.89, 1.88, 10.44], [0.0, 9.42, 12.32], [1.88, 7.54, 12.32], [0.0, 7.54, 14.21], [-1.88, 1.88, 14.21], [-3.77, 1.89, 16.09], [1.88, 7.54, 16.03], [-0.03, 7.47, 18.01], [-1.79, 1.84, 17.95], [-3.77, 1.89, 19.54], [1.85, 7.57, 19.85], [-1.85, 5.66, 33.34], [0.98, 6.6, 33.69], [0.98, 6.6, 30.75], [-1.85, 5.66, 30.64], [-1.85, 5.66, 27.86], [0.98, 6.6, 27.86], [0.97, 6.6, 25.01], [-1.85, 5.66, 24.98], [-1.86, 5.66, 22.04], [0.96, 6.61, 22.19], [-3.74, 1.89, 33.34], [-0.91, 2.83, 33.69], [-0.9, 2.83, 30.75], [-3.73, 1.89, 30.64], [-3.73, 1.89, 27.86], [-0.9, 2.84, 27.86], [-0.91, 2.84, 25.01], [-3.73, 1.89, 25.0], [-3.72, 1.9, 22.05], [-0.9, 2.85, 22.19], [-5.62, 7.54, 33.34], [-2.79, 8.49, 33.69], [-2.79, 8.49, 30.75], [-5.62, 7.55, 30.64], [-5.62, 7.55, 27.86], [-2.79, 8.49, 27.86], [-2.78, 8.48, 25.01], [-5.62, 7.55, 25.0], [-5.61, 7.55, 22.05], [-2.79, 8.48, 22.19], [-7.5, 3.78, 33.34], [-4.67, 4.72, 33.69], [-4.67, 4.72, 30.75], [-7.5, 3.78, 30.64], [-7.5, 3.78, 27.86], [-4.67, 4.72, 27.86], [-4.67, 4.73, 25.01], [-7.5, 3.78, 24.97], [-7.51, 3.77, 21.99], [-4.67, 4.71, 22.19]], "largest_force_eV_per_A": 0.018}, "run_times": ["structure search with the learned potential PET-MAD and D3 (120 atoms): 240 s on 16 vCPUs (AMD EPYC).", "r²SCAN+rVV10 relaxation of a slab in our DFT code, 5 runs (40 to 120 atoms): 44 to 359 s each on 16 vCPUs (AMD EPYC).", "r²SCAN+rVV10 single point of a slab in our DFT code, 5 runs (40 to 120 atoms): 33 to 302 s each on 16 vCPUs (AMD EPYC, Intel Xeon)."]}